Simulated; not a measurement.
{"formula": "Co4Pt", "space_group": "I4/m", "property": "core-level shift in X-ray photoemission", "of": {"line": "Pt 4f", "reference": "platinum, in space group 225"}, "method": {"name": "r²SCAN without spin–orbit coupling, with a core electron lifted to the Fermi level on one atom in a supercell of 40 atoms, and the valence electrons relaxed (ΔSCF). Our own script subtracts the reference crystal's result", "program": "VASP 6.6.1", "known_error": "Our only tests on magnets were ten lines of Fe, Co, Ni, NiO, Co₃Sn₂S₂, CuBi₂O₄ and VN (to which r²SCAN gives moments), of which divalent Cu's lay 1.5 eV below the measured one, and the others from 0.7 below to 0.4 above, while in ionic oxides without moments most lines were about 1 eV too high."}, "notes": ["A positive shift is a higher binding energy than the reference's. The initial-state part is from the level's depth in the ground state, and the screening part is positive where the hole is screened less well than in the reference. Satellites, vibrations and surfaces are left out.", "The level's depth is from the crystal's own cell, and the screening part from two runs of the supercell with the same settings, with the hole and without. There the hole's atom is a species of its own, and the others may have softer PAW files.", "The reference was calculated at its measured structure.", "The remaining notes are on the crystal's structure and ground state.", "r²SCAN puts the magnetic metals Cr, Fe and Co too low in energy beside many of their compounds, so one that has been made can seem unstable, most of all where that element is among its competing phases.", "r²SCAN can give a metal moments that are too large, or that the real one lacks, and can choose the wrong order."], "structure": {"cell": {"a": 5.739, "c": 3.606}, "sites": [["Co", "8h", 0.192, 0.4047, 0], ["Pt", "2a", 0, 0, 0]], "relaxed_in": "r²SCAN", "starting_structure": "a calculated one from the Alexandria database"}, "values": {"binding_energy_from_the_fermi_level_eV": 71.89, "binding_energy_shift_eV": 0.82, "initial_state_part_eV": 0.4, "screening_part_eV": 0.42, "counted_from": "the Fermi level", "reference_counted_from": "the Fermi level"}, "ground_state": {"method": "r²SCAN", "program": "our DFT code", "energy_above_hull_meV_per_atom": 58, "magnetic_order": "ferromagnetic"}, "notes_on_the_results": {"notes": ["The spins were started in the crystal's ferromagnetic order. The reference, platinum, is calculated with no moments allowed, so any shift includes what the moments themselves do. The calculated moment on Pt, if it is real, would split the line into a multiplet. That is left out, since the level is averaged over both spins, so a spectrum's tallest peak may lie elsewhere. The hole changes its atom's valence moment from 0.4 to 0.1 μB. A real line then has satellites, and this is the energy of its best screened part."]}, "run_times": {"this_property": ["VASP, r²SCAN ground state with its core levels, 2 runs: 17 s (1 atom, 24×24×24 k-mesh) and 6.4 min (5 atoms, 1,440 k-points, spin-polarised) on 16 vCPUs (AMD EPYC).", "VASP, r²SCAN ΔSCF core-level binding energy from a ground state and a core-hole run, 2 runs (4×4×4 k-mesh): 4.8 min (27 atoms) and 27 min (40 atoms, spin-polarised) on 16 vCPUs (AMD EPYC).", "Together these used 10 vCPU-hours.", "Its runs, timed or not, include those on its reference."]}}